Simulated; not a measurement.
{"formula": "Mg3SnN", "space_group": "Pm-3m", "property": "plasma frequency and Fermi velocity", "method": {"name": "r²SCAN", "program": "The DFT code and BoltzTraP2 26.3.1", "known_error": "In our tests on 28 metals, its plasma frequencies missed the measured ones by 13% in the median and were mostly too high, most of all in the magnets Fe and FeSn, at 1.7 and 2.6 times the measured."}, "notes": ["BoltzTraP2 interpolated the bands from 110 irreducible k-points. The sums over the Fermi surface are at 300 K, without spin–orbit coupling. The plasma frequency is Drude's, unscreened. All electrons are taken to have one mean free path λ, which isn't calculated. Correlations that make electrons heavier are left out."], "structure": {"cell": {"a": 4.359}, "sites": [["Mg", "3c", 0, 0.5, 0.5], ["Sn", "1a", 0, 0, 0], ["N", "1b", 0.5, 0.5, 0.5]], "relaxed_in": "r²SCAN", "starting_structure": "a calculated one from the Alexandria database"}, "values": {"plasma_frequency_eV": 4.47, "rms_fermi_velocity_1e5_m_per_s": 4.59, "resistivity_times_mean_free_path_1e-16_ohm_m2": 12.9}, "ground_state": {"method": "r²SCAN", "program": "dft", "energy_above_hull_meV_per_atom": 91, "magnetic_order": "none"}, "notes_on_the_results": {"notes": ["On their own k-mesh, these sums have 0.60 states per eV and atom at the Fermi level."]}, "run_times": {"this_property": ["r²SCAN single point with band energies, 3 runs (5 atoms, 9×9×9 k-mesh): from 7 s (bands at 44 k-points) to 11 s (bands at 320 k-points) on 4 vCPUs (AMD EPYC), summing to 25 s.", "BoltzTraP2, band interpolation and Boltzmann transport, 2 runs (5 atoms, 3 bands): 8 s (110 irreducible k-points) and 10 s (44 irreducible k-points) on 4 vCPUs (AMD EPYC).", "Together these used 2.9 vCPU-minutes."]}}